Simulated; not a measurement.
{"formula": "C11H11NO3S", "space_group": "P-1", "property": "relaxed structure and formation energy", "method": {"name": "r²SCAN+rVV10", "program": "dft", "known_error": "On molecular and organic crystals with hydrogen in our tests, none with a Hubbard U, it put 14 formation energies 0.1 eV per atom below their measured enthalpies, and made volumes 5% too small, on average. Its competing phases and elements may have used any of our builds. Put on one zero, their energies agreed within 0.13 meV per atom in nine of ten, but about one magnetic run in fifty ended in another state."}, "notes": ["The hull is built from a list of measured and predicted phases of these elements, in the same method. Most of those were relaxed by a learned potential and then loosely by DFT, which in a few left the potential's cell as it was.", "The formation energy leaves out zero-point energy, which matters with so much hydrogen.", "The cohesive energy is relative to free atoms, and not to free molecules.", "An organic compound can lie far above the hull and still keep, since its bonds change only over high barriers.", "The groups are judged by their atoms' distances, and leave out bonds to metals.", "A label such as C1 counts that element's sites, in the structure's order.", "The formation energy is relative to graphite, H₂ molecules, O₂ molecules, N₂ molecules and orthorhombic S₈.", "Our list of phases has no other structure of this formula, so none was compared.", "In a crystal of molecules, the gap in r²SCAN+rVV10 was typically 35 to 45% narrower than by G₀W₀ in our tests."], "structure": {"cell": {"a": 7.151, "b": 7.211, "c": 10.277, "alpha": 84.33, "beta": 84.67, "gamma": 70.12}, "sites": [["C", "2i", 0.0445, 0.1792, 0.0911], ["C", "2i", 0.0559, 0.3042, 0.8277], ["C", "2i", 0.1243, 0.6335, 0.0984], ["C", "2i", 0.1286, 0.697, 0.9667], ["C", "2i", 0.1701, 0.0011, 0.3035], ["C", "2i", 0.1814, 0.7963, 0.7266], ["C", "2i", 0.1839, 0.2662, 0.4423], ["C", "2i", 0.2246, 0.1173, 0.0168], ["C", "2i", 0.2282, 0.181, 0.8847], ["C", "2i", 0.2995, 0.111, 0.346], ["C", "2i", 0.3129, 0.3783, 0.4753], ["H", "2i", 0.0631, 0.3515, 0.7247], ["H", "2i", 0.0513, 0.3691, 0.3976], ["H", "2i", 0.1002, 0.9426, 0.3889], ["H", "2i", 0.1396, 0.1928, 0.5316], ["H", "2i", 0.258, 0.5387, 0.1433], ["H", "2i", 0.259, 0.8765, 0.2471], ["H", "2i", 0.358, 0.0195, 0.0607], ["H", "2i", 0.3662, 0.135, 0.8241], ["H", "2i", 0.357, 0.1825, 0.2603], ["H", "2i", 0.4272, 0.0028, 0.3922], ["H", "2i", 0.4439, 0.5618, 0.4019], ["O", "2i", 0.2425, 0.8253, 0.6145], ["O", "2i", 0.3392, 0.5045, 0.3805], ["O", "2i", 0.3902, 0.3497, 0.5809], ["N", "2i", 0.0119, 0.1285, 0.2228], ["S", "2i", 0.3319, 0.6462, 0.853]], "relaxed_in": "r²SCAN+rVV10", "before_relaxation": {"source": "a measured one from the Crystallography Open Database", "space_group": "P-1", "cell": {"a": 7.24, "b": 7.495, "c": 10.427, "alpha": 83.89, "beta": 85.74, "gamma": 71.16}, "sites": [["C", "2i", 0.0443, 0.1816, 0.0909], ["C", "2i", 0.0487, 0.3051, 0.8322], ["C", "2i", 0.1258, 0.6438, 0.0969], ["C", "2i", 0.1269, 0.7062, 0.9673], ["C", "2i", 0.1711, 0.0102, 0.3034], ["C", "2i", 0.174, 0.8046, 0.731], ["C", "2i", 0.1901, 0.2638, 0.4389], ["C", "2i", 0.2193, 0.1319, 0.0191], ["C", "2i", 0.2187, 0.1952, 0.8896], ["C", "2i", 0.2984, 0.118, 0.3455], ["C", "2i", 0.3165, 0.3758, 0.4697], ["H", "2i", 0.0519, 0.3451, 0.7448], ["H", "2i", 0.0717, 0.3484, 0.4006], ["H", "2i", 0.1139, 0.9581, 0.3793], ["H", "2i", 0.1531, 0.2003, 0.5177], ["H", "2i", 0.2404, 0.569, 0.1354], ["H", "2i", 0.2521, 0.9055, 0.2564], ["H", "2i", 0.3345, 0.0576, 0.0571], ["H", "2i", 0.3352, 0.163, 0.8403], ["H", "2i", 0.3442, 0.1814, 0.2699], ["H", "2i", 0.4118, 0.0289, 0.3866], ["H", "2i", 0.4244, 0.5414, 0.4071], ["O", "2i", 0.2322, 0.8345, 0.6211], ["O", "2i", 0.3456, 0.4957, 0.3829], ["O", "2i", 0.391, 0.3436, 0.579], ["N", "2i", 0.0148, 0.1302, 0.2215], ["S", "2i", 0.3252, 0.6659, 0.8563]]}}, "values": {"formation_energy_eV_per_atom": -0.291, "energy_above_hull_meV_per_atom": 155, "cohesive_energy_eV_per_atom": 4.99, "band_gap_eV": 3.72, "gap_is_direct": false, "least_direct_gap_eV": 3.75, "density_g_per_cm3": 1.59, "volume_Å3_per_atom": 9.16, "magnetic_order": "none", "covalent_groups_of_non_metals_per_formula_unit": {"C11H11NO3S": 1}, "dimensions_of_bonding": 0, "is_polar": false, "nearest_neighbours_Å": {"H–O": 1.02, "C–H": 1.08, "C–O": 1.22, "C–N": 1.37, "C–C": 1.39, "C–S": 1.74}, "neighbours": {"C1": "1 N at 1.39 Å and 2 C at 1.39 and 1.40 Å", "C2, C3, C8 and C9": "1 H at 1.08 Å and 2 C at 1.39 Å (C–C–C 118 to 121°)", "C4": "2 C at 1.39 and 1.40 Å (121° apart) and 1 S at 1.74 Å", "C5": "2 H at 1.09 Å (108° apart), 1 N at 1.46 Å and 1 C at 1.52 Å (N–C–C 112°)", "C6": "1 O at 1.22 Å, 1 N at 1.37 Å (O–C–N 126°) and 1 S at 1.79 Å", "C7 and C10": "2 H at 1.09 Å (107 to 110° apart) and 2 C at 1.50 to 1.53 Å (C–C–C 110 to 112°)", "C11": "2 O at 1.23 and 1.31 Å (124° apart) and 1 C at 1.50 Å", "H1, H2, H3, H4, H5, H6, H7, H8, H9 and H10": "1 C at 1.08 to 1.09 Å", "H11": "1 O at 1.02 Å, facing 1 O at 1.56 Å (O–H···O 174°)", "O1 and O3": "1 C at 1.22 to 1.23 Å", "O2": "1 H at 1.02 Å and 1 C at 1.31 Å", "N": "3 C (1 at 1.37, 1 at 1.39 and 1 at 1.46 Å)", "S": "2 C at 1.74 and 1.79 Å (92° apart)"}, "lowest_mixture_of_other_formulas": [{"formula": "C", "share_of_atoms": 0.398}, {"formula": "H2O", "space_group": "R-3", "share_of_atoms": 0.333, "formation_energy_eV_per_atom": -1.067, "structure_is_from": "the Materials Project"}, {"formula": "(NH4)2S", "space_group": "Fm-3m", "share_of_atoms": 0.153, "formation_energy_eV_per_atom": -0.377, "structure_is_from": "OQMD"}, {"formula": "(NH4)2S5", "space_group": "P2_1/c", "share_of_atoms": 0.069, "formation_energy_eV_per_atom": -0.3, "structure_is_from": "the Materials Project"}, {"formula": "CH4", "space_group": "I-43m", "share_of_atoms": 0.046, "formation_energy_eV_per_atom": -0.258, "structure_is_from": "the Materials Project"}], "energy_above_that_mixture_meV_per_atom": 155}, "measured": ["Measured at an unlisted temperature: a = 7.240 Å, b = 7.495 Å, c = 10.427 Å, α = 83.89°, β = 85.74° and γ = 71.16° (Baysen et al., Zeitschrift für Kristallographie - New Crystal Structures 218, 175, 2003; COD 8100351). The relaxed volume is 7.0% smaller. In the measured cell, the relaxed fractional coordinates put every atom but H within 0.15 Å of its measured place, and every H within 0.31 Å. A measured place of H is often rough, above all where it was found with X-rays, which hardly see H and put it too near the atom that it is bonded to."], "notes_on_the_results": {"notes": ["DFT reaches this structure both by itself and after a learned potential has taken the relaxation's first steps. No distortion of lower symmetry was looked for, except any that an order of spins or orbitals brings, so the crystal may be unstable against one.", "Its volume ends 7% smaller than in the measured structure from which it began. The calculation leaves out thermal and zero-point expansion.", "The strongest bonds, judged by their lengths, form separate C₁₁H₁₁O₃NS groups, and the shortest contact between those is H–O at 1.56 Å. Between atoms other than H it is O–O at 2.57 Å.", "No moments survive from a start with parallel spins.", "The band gap is indirect, from the zone-boundary point k = (0.5, 0, 0) to a point near k = (−0.25, 0.21, 0.48). The least direct gap lies at a point near k = (0.29, −0.07, 0.44). Here k is in the reciprocal axes of the conventional cell."]}, "run_times": {"relaxation_and_ground_state": ["The learned potential PET-MAD, first guess at the structure, which DFT may not use (54 atoms): 31 s on 4 vCPUs (AMD EPYC).", "r²SCAN+rVV10 single point, 2 runs (54 atoms, 18 k-points, spin-polarised): 10 to 11 s each on 16 vCPUs (AMD EPYC).", "r²SCAN+rVV10 relaxation, 4 runs (54 atoms): from 11 s (24 k-points, 2 steps) to 26 s (18 k-points, 14 steps) on 16 vCPUs (AMD EPYC), summing to 78 s.", "r²SCAN+rVV10 single point with band energies, 3 runs (54 atoms, 24 k-points): from 13 s (bands at 30 k-points) to 22 s (bands at 111 k-points) on 16 vCPUs (AMD EPYC), summing to 50 s.", "Together these used 42 vCPU-minutes."]}}